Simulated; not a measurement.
{"material": "amorphous Ga₀.₉B₀.₁O₁.₅ on GaN", "family": "amorphous insulators on GaN and silicon carbide", "design": {"channel": "GaN", "host": "Ga", "guest": "B", "share": 0.1, "nitrogen": 0}, "what": "one cell of amorphous Ga₀.₉B₀.₁O₁.₅", "formula": "Ga45B5O75", "method": "Quenched from the melt with the learned potential PET-MAD, which also gave the vibrations, and relaxed with its cell in r²SCAN (our DFT code). The gap with vibrations is from one snapshot, so its difference from the gap at rest is noisy. A gap is at Γ. It passes over one filled level for every 20 anions, and up to as many empty ones that are spread over fewer than ten atoms. The optical permittivity is from r²SCAN in VASP.", "check_against_measurements": {"summary": "Barriers for holes were compared with 18 photoemission values from three groups, mostly of simple oxides on GaN. A change of insulator within one group's values was 0.63 eV off, against 1.03 eV for predicting no change, but among the metal oxides alone it was hardly better than predicting no change. Barriers for electrons failed the same check (1.6 eV off, no better than no change), and oxynitrides, the interface's own dipole and the other properties are unchecked.", "properties": {"barrier for holes": {"bar": "missed, with an error in a change of 0.63 eV, where 0.5 was allowed and predicting no change gives 1.03", "least_change_taken_as_resolved": "0.65 eV"}}, "failed": {"barrier for electrons": "an error in a change of 1.63 eV, against a bar of 0.50 and 1.60 for predicting no change"}}, "known_limit": "Against 12 measured cases on GaN and SiC, ten of this method's conduction edges were within about 0.8 eV, as often high as low. MgO's was about 3 eV too low, and that of an oxide of Al and Ti 1.5 eV too high. So a change in the barrier for electrons between insulators was no better than predicting none.", "caveats": ["By our own rule, a cell is partly crystallised if its cations' strongest Bragg peak is over half a perfect crystal's. Glassy ones have 0.15 to 0.4 of it, and some lie between.", "The hybrid's gaps of these glasses can miss those of real films by about 2 eV either way. Silica's is 9.9 eV against a measured 8.9 (Afanas'ev and Stesmans, 2000), and MgO's barriers on GaN are 2.3 eV for holes and 0.1 for electrons, against a measured 1.2 and 2.8 (Supardan and colleagues, 2019)."], "quench_ps": 14.7, "partly_crystallised": false, "density_g_cm3": 4.762, "optical_permittivity_zz": 3.35, "gap_ev": {"r2scan": 2.719, "hse06": 3.877, "dielectric_dependent_pbe0": 5.106, "dielectric_dependent_pbe0_with_vibrations": 4.915}, "cations": {"B": {"anions_around": 3.2, "median_bond_angstrom": 1.393}, "Ga": {"anions_around": 4.444, "median_bond_angstrom": 1.887}}, "largest_force_left_ev_angstrom": 0.038, "structure_from_learned_potential": {"lattice_angstrom": [[11.51, 0.0, 0.0], [0.0, 11.51, 0.0], [0.0, 0.0, 11.51]], "sites_fractional": [["B", 0.3649, 0.7916, 0.8249], ["O", 0.5796, 0.0937, 0.3751], ["O", 0.1938, 0.7571, 0.4738], ["O", 0.5755, 0.7894, 0.9421], ["Ga", 0.5621, 0.6854, 0.3225], ["O", 0.3812, 0.6806, 0.8552], ["O", 0.6286, 0.2681, 0.8437], ["Ga", 0.291, 0.3281, 0.8496], ["O", 0.1194, 0.3294, 0.3979], ["Ga", 0.724, 0.4644, 0.3408], ["Ga", 0.3501, 0.7653, 0.4534], ["O", 0.8584, 0.6173, 0.7893], ["O", 0.8461, 0.2486, 0.6824], ["B", 0.5852, 0.1488, 0.4813], ["O", 0.7416, 0.0588, 0.7103], ["Ga", 0.1387, 0.486, 0.3867], ["O", 0.5161, 0.4905, 0.9124], ["O", 0.3241, 0.7794, 0.1169], ["O", 0.277, 0.0277, 0.0743], ["O", 0.5726, 0.5277, 0.3676], ["O", 0.8373, 0.1049, 0.2802], ["Ga", 0.7633, 0.3524, 0.5981], ["O", 0.4481, 0.1602, 0.174], ["Ga", 0.5821, 0.257, 0.2036], ["O", 0.9323, 0.1635, 0.4724], ["Ga", 0.8637, 0.1519, 0.1302], ["O", 0.4003, 0.7369, 0.3001], ["O", 0.3841, 0.2588, 0.7416], ["Ga", 0.0836, 0.2904, 0.2382], ["O", 0.8183, 0.3889, 0.4536], ["Ga", 0.4433, 0.0256, 0.0869], ["Ga", 0.8466, 0.1015, 0.5972], ["O", 0.457, 0.9156, 0.2113], ["Ga", 0.2587, 0.4705, 0.6186], ["Ga", 0.0112, 0.295, 0.9502], ["O", 0.7117, 0.3125, 0.2804], ["Ga", 0.4462, 0.9647, 0.6244], ["Ga", 0.117, 0.182, 0.4597], ["O", 0.742, 0.0779, 0.9261], ["O", 0.1103, 0.6675, 0.7861], ["Ga", 0.424, 0.4544, 0.3911], ["Ga", 0.2249, 0.8758, 0.0404], ["Ga", 0.1512, 0.5516, 0.8863], ["O", 0.4106, 0.9173, 0.4742], ["O", 0.008, 0.7656, 0.6247], ["Ga", 0.7708, 0.6335, 0.1251], ["O", 0.7013, 0.1666, 0.1044], ["Ga", 0.9403, 0.8709, 0.1155], ["O", 0.6922, 0.2019, 0.5076], ["Ga", 0.054, 0.5802, 0.1395], ["O", 0.464, 0.3166, 0.321], ["O", 0.1857, 0.5752, 0.0408], ["O", 0.134, 0.6812, 0.2435], ["O", 0.4982, 0.1452, 0.5613], ["Ga", 0.6566, 0.4001, 0.9459], ["O", 0.9306, 0.0243, 0.0591], ["Ga", 0.1435, 0.6764, 0.6107], ["O", 0.2851, 0.1587, 0.4364], ["B", 0.6814, 0.0801, 0.0229], ["O", 0.403, 0.1067, 0.9251], ["O", 0.3189, 0.0492, 0.6739], ["O", 0.2314, 0.4534, 0.7798], ["Ga", 0.5194, 0.9487, 0.3595], ["O", 0.6925, 0.4596, 0.6778], ["B", 0.6419, 0.0029, 0.6982], ["O", 0.9794, 0.0336, 0.6641], ["Ga", 0.8057, 0.2311, 0.3848], ["Ga", 0.7315, 0.6113, 0.6808], ["O", 0.0775, 0.958, 0.4474], ["O", 0.2367, 0.262, 0.1867], ["O", 0.7224, 0.5538, 0.9846], ["O", 0.9272, 0.6096, 0.0529], ["O", 0.1707, 0.245, 0.9265], ["O", 0.8172, 0.3531, 0.9216], ["O", 0.6291, 0.8302, 0.376], ["O", 0.12, 0.5253, 0.5452], ["O", 0.7999, 0.801, 0.0974], ["O", 0.6178, 0.7001, 0.1713], ["O", 0.9848, 0.8809, 0.2675], ["O", 0.6018, 0.9926, 0.0568], ["O", 0.4019, 0.8264, 0.7137], ["Ga", 0.453, 0.6754, 0.6602], ["Ga", 0.5428, 0.6462, 0.8962], ["O", 0.0718, 0.859, 0.0176], ["Ga", 0.2765, 0.1945, 0.0463], ["Ga", 0.9647, 0.0279, 0.3466], ["Ga", 0.0734, 0.1394, 0.7352], ["O", 0.9603, 0.1681, 0.8591], ["O", 0.0759, 0.1372, 0.3011], ["O", 0.1376, 0.031, 0.839], ["Ga", 0.128, 0.83, 0.3364], ["Ga", 0.4474, 0.445, 0.0522], ["O", 0.914, 0.8731, 0.842], ["O", 0.0227, 0.4485, 0.9045], ["O", 0.4775, 0.6845, 0.5039], ["O", 0.9766, 0.2658, 0.1074], ["O", 0.8049, 0.5704, 0.2644], ["O", 0.8392, 0.9469, 0.5022], ["O", 0.3066, 0.8737, 0.8912], ["O", 0.3632, 0.3255, 0.9902], ["O", 0.2618, 0.893, 0.28], ["Ga", 0.8723, 0.5183, 0.9209], ["Ga", 0.2849, 0.6263, 0.19], ["O", 0.0632, 0.4581, 0.2412], ["O", 0.7676, 0.7002, 0.5588], ["Ga", 0.6409, 0.8296, 0.0747], ["O", 0.6157, 0.9227, 0.6113], ["Ga", 0.3398, 0.2055, 0.5869], ["O", 0.5424, 0.0304, 0.7592], ["Ga", 0.5048, 0.178, 0.8151], ["Ga", 0.9868, 0.9079, 0.5664], ["Ga", 0.2962, 0.0231, 0.829], ["B", 0.3561, 0.8359, 0.2267], ["O", 0.2889, 0.5326, 0.3508], ["O", 0.4117, 0.5415, 0.1629], ["O", 0.3015, 0.624, 0.6354], ["O", 0.1568, 0.2143, 0.6213], ["O", 0.3582, 0.3801, 0.5352], ["Ga", 0.7871, 0.206, 0.8316], ["O", 0.5875, 0.6568, 0.7396], ["Ga", 0.9636, 0.7397, 0.7825], ["O", 0.5834, 0.3671, 0.0885], ["Ga", 0.7185, 0.8379, 0.5116], ["Ga", 0.9969, 0.9849, 0.9127], ["Ga", 0.3438, 0.2125, 0.2985]]}, "structure_after_r2scan": {"lattice_angstrom": [[11.287, 0.038, 0.158], [0.038, 11.73, -0.128], [0.158, -0.128, 11.571]], "sites_fractional": [["B", 0.3638, 0.7939, 0.8221], ["O", 0.5752, 0.0799, 0.3692], ["O", 0.1837, 0.7495, 0.4663], ["O", 0.5847, 0.7717, 0.9405], ["Ga", 0.5614, 0.6786, 0.3296], ["O", 0.3726, 0.6851, 0.8559], ["O", 0.6266, 0.2711, 0.8446], ["Ga", 0.2796, 0.331, 0.8462], ["O", 0.1121, 0.3345, 0.3954], ["Ga", 0.7285, 0.4579, 0.34], ["Ga", 0.3427, 0.7502, 0.4443], ["O", 0.852, 0.6638, 0.8123], ["O", 0.8465, 0.2449, 0.6837], ["B", 0.5856, 0.1309, 0.4765], ["O", 0.738, 0.0618, 0.7121], ["Ga", 0.1442, 0.4864, 0.3868], ["O", 0.5262, 0.4902, 0.9225], ["O", 0.3323, 0.7822, 0.1043], ["O", 0.274, 0.0288, 0.0799], ["O", 0.5761, 0.5207, 0.3673], ["O", 0.8425, 0.1035, 0.2833], ["Ga", 0.8065, 0.3734, 0.6156], ["O", 0.4502, 0.1567, 0.1769], ["Ga", 0.5849, 0.2525, 0.2054], ["O", 0.9366, 0.1695, 0.4742], ["Ga", 0.8601, 0.1544, 0.1348], ["O", 0.3994, 0.7323, 0.2916], ["O", 0.3765, 0.2538, 0.7415], ["Ga", 0.0839, 0.2922, 0.2356], ["O", 0.8094, 0.3845, 0.4612], ["Ga", 0.4392, 0.0228, 0.0972], ["Ga", 0.8411, 0.102, 0.5918], ["O", 0.4632, 0.9068, 0.2089], ["Ga", 0.2583, 0.4739, 0.6122], ["Ga", 0.9882, 0.3036, 0.9518], ["O", 0.7194, 0.3072, 0.2803], ["Ga", 0.4407, 0.9628, 0.616], ["Ga", 0.1105, 0.1925, 0.4598], ["O", 0.7378, 0.0723, 0.9267], ["O", 0.1065, 0.6721, 0.7844], ["Ga", 0.4287, 0.4455, 0.399], ["Ga", 0.2252, 0.8824, 0.0394], ["Ga", 0.1471, 0.5557, 0.8773], ["O", 0.4048, 0.9028, 0.4713], ["O", 0.0101, 0.7788, 0.6305], ["Ga", 0.7721, 0.6356, 0.1354], ["O", 0.6953, 0.1505, 0.1122], ["Ga", 0.9379, 0.8696, 0.1031], ["O", 0.6956, 0.175, 0.5034], ["Ga", 0.0538, 0.5798, 0.1431], ["O", 0.4654, 0.3119, 0.3218], ["O", 0.1832, 0.5764, 0.0301], ["O", 0.1424, 0.6796, 0.2356], ["O", 0.4938, 0.1313, 0.5565], ["Ga", 0.6694, 0.3942, 0.955], ["O", 0.9326, 0.0278, 0.0652], ["Ga", 0.1368, 0.6761, 0.6073], ["O", 0.2813, 0.1642, 0.435], ["B", 0.6767, 0.0696, 0.0242], ["O", 0.391, 0.1147, 0.9266], ["O", 0.3109, 0.0445, 0.6692], ["O", 0.2305, 0.4568, 0.7747], ["Ga", 0.5184, 0.9367, 0.3586], ["O", 0.7681, 0.4791, 0.7175], ["B", 0.6351, 0.0082, 0.7018], ["O", 0.982, 0.0381, 0.6545], ["Ga", 0.8049, 0.226, 0.3899], ["Ga", 0.7423, 0.6299, 0.6948], ["O", 0.0761, 0.9509, 0.4346], ["O", 0.2403, 0.2635, 0.1819], ["O", 0.7404, 0.5363, 0.0005], ["O", 0.9336, 0.6332, 0.0608], ["O", 0.1576, 0.2596, 0.9319], ["O", 0.8193, 0.3191, 0.9374], ["O", 0.6333, 0.8236, 0.3772], ["O", 0.1118, 0.5252, 0.5489], ["O", 0.7919, 0.8041, 0.1037], ["O", 0.6149, 0.6908, 0.1748], ["O", 0.9885, 0.8805, 0.2527], ["O", 0.5938, 0.9831, 0.0484], ["O", 0.406, 0.8231, 0.7114], ["Ga", 0.4541, 0.6775, 0.649], ["Ga", 0.5297, 0.6399, 0.8897], ["O", 0.0739, 0.8573, 0.0079], ["Ga", 0.2741, 0.1979, 0.0368], ["Ga", 0.9775, 0.0263, 0.3301], ["Ga", 0.0745, 0.1383, 0.7313], ["O", 0.959, 0.1646, 0.8571], ["O", 0.0835, 0.1412, 0.2987], ["O", 0.1403, 0.0409, 0.8404], ["Ga", 0.1258, 0.8242, 0.3282], ["Ga", 0.4472, 0.4376, 0.054], ["O", 0.912, 0.8969, 0.8468], ["O", 0.0108, 0.459, 0.9028], ["O", 0.4802, 0.683, 0.4933], ["O", 0.9729, 0.2684, 0.1135], ["O", 0.8116, 0.5643, 0.2669], ["O", 0.8368, 0.9476, 0.5051], ["O", 0.3102, 0.8801, 0.8884], ["O", 0.3628, 0.3274, 0.98], ["O", 0.2612, 0.8878, 0.2711], ["Ga", 0.8801, 0.5551, 0.9218], ["Ga", 0.2847, 0.6358, 0.1511], ["O", 0.0726, 0.4611, 0.2394], ["O", 0.7636, 0.7055, 0.5643], ["Ga", 0.631, 0.8209, 0.0772], ["O", 0.6113, 0.9268, 0.6144], ["Ga", 0.3377, 0.2044, 0.5861], ["O", 0.5337, 0.0377, 0.7632], ["Ga", 0.4986, 0.1854, 0.8211], ["Ga", 0.988, 0.9118, 0.56], ["Ga", 0.3001, 0.0246, 0.8251], ["B", 0.3595, 0.8299, 0.2221], ["O", 0.2976, 0.5336, 0.3875], ["O", 0.3921, 0.5276, 0.1666], ["O", 0.2997, 0.6266, 0.6302], ["O", 0.1554, 0.2203, 0.6213], ["O", 0.3644, 0.3742, 0.5434], ["Ga", 0.7816, 0.1944, 0.8316], ["O", 0.5798, 0.6348, 0.732], ["Ga", 0.9728, 0.7682, 0.7907], ["O", 0.5832, 0.3601, 0.0921], ["Ga", 0.7177, 0.8403, 0.5132], ["Ga", 0.9931, 0.0085, 0.9144], ["Ga", 0.3414, 0.2112, 0.2957]]}, "run_times": ["r²SCAN and HSE06 on the channel's crystal in our DFT code (4 atoms): 11 s on 16 vCPUs (Intel Xeon).", "melt, quench and vibrations of the glass with PET-MAD, 6 runs (125 atoms): 2,130 to 3,550 s each on 4 vCPUs (AMD EPYC).", "r²SCAN relaxation of the glass in our DFT code, 6 runs (125 atoms): 171 to 814 s each on 16 vCPUs (AMD EPYC, Intel Xeon).", "levels of the glass in our DFT code, once with HSE06 and twice with dielectric-dependent PBE0, 6 runs (125 atoms): 427 to 790 s each on 16 vCPUs (AMD EPYC, Intel Xeon).", "melt and quench of the insulator on the channel with PET-MAD, 10 runs (307 atoms): 1,586 to 2,294 s each on 16 vCPUs (AMD EPYC).", "r²SCAN relaxation of the stack in our DFT code, 10 runs (397 atoms): 339 to 1,345 s each on 16 vCPUs (Intel Xeon)."]}